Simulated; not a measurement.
{"formula": "InPSeS3", "space_group": "P1", "property": "refractive index and optical absorption", "method": {"name": "r²SCAN+rVV10 by independent particles, moved to HSE06's gap, without excitons, local fields, phonons or spin–orbit coupling", "program": "dft", "known_error": "In our tests on 54 crystals with direct gaps over 1.2 eV, it missed the refractive index measured below the gap by 3% on average, while Abbe numbers were about a quarter too high, and absorption near the edge was often only half the measured."}, "notes": ["Local fields, which are strong in a molecule or a molecular ion, would lower the index most along its bonds, and can halve the birefringence.", "The onsets share the error of HSE06's gap. In our tests on 150 semiconductors to which it gave 1 to 4 eV, HSE06 missed the measured gap by 0.3 eV on average, and was up to about 1 eV too narrow in ionic ones.", "Coordinates of k are in the reciprocal axes of the conventional cell.", "The remaining notes are on the crystal's structure and ground state.", "The gap in r²SCAN+rVV10 is typically 20 to 30% too narrow, by our tests."], "structure": {"cell": {"a": 5.692, "b": 5.763, "c": 6.046, "alpha": 117.24, "beta": 117.59, "gamma": 90.48}, "sites": [["In", "1a", 0, 0, 0], ["P", "1a", 0.2583, 0.7604, 0.5043], ["Se", "1a", 0.8713, 0.4353, 0.2512], ["S", "1a", 0.1811, 0.1072, 0.7406], ["S", "1a", 0.3733, 0.835, 0.2628], ["S", "1a", 0.5641, 0.6363, 0.7363]], "relaxed_in": "r²SCAN+rVV10", "starting_structure": "a calculated one from the Open Quantum Materials Database"}, "values": {"refractive_index_at_long_wavelengths": 2.41, "electronic_permittivity": 5.83, "refractive_index_at_589_nm": 2.56, "refractive_index_at_589_nm_by_polarisation": {"at 10° from c": 2.5, "at 22° from b": 2.57, "at 28° from a": 2.61}, "birefringence_at_long_wavelengths": 0.097, "birefringence_at_589_nm": 0.108, "abbe_number": 13, "onset_of_direct_absorption_at_1_per_μm_eV": 3.38, "onset_above_band_gap_eV": 0.29, "onset_of_direct_absorption_at_10_per_μm_eV": 3.69, "direct_absorption_at_589_nm_per_μm": 0, "efficiency_of_an_ideal_solar_cell_0.5_μm_thick_by_direct_absorption_percent": 1.8}, "ground_state": {"method": "r²SCAN+rVV10", "program": "dft", "energy_above_hull_meV_per_atom": 26, "magnetic_order": "none"}, "notes_on_the_results": {"notes": ["Every transition is moved up by 0.65 eV, which makes the least direct gap 3.26 eV, as in HSE06. The band gap in HSE06 is 3.09 eV, and without phonons nothing is absorbed between the two.", "The transition across r²SCAN+rVV10's least direct gap, at the zone-boundary point k = (0.5, −0.5, 0), is allowed: its Kane energy 2|p|²/m is 1.06 eV, as a mean over polarisations.", "Some polarisation reaches 1 per μm at 3.28 eV, and at 3.61 eV all of them do, a spread of 0.33 eV. The first polarisation lies at 43° from c and the last at 23° from a, 85° apart.", "Up to 10 eV, the mean ε₂, smoothed, has peaks of 9.7 at 5.4 eV and 6.9 at 8.8 eV.", "Sunlight (AM1.5G) offers 1.4 mA/cm² above the band gap of 3.09 eV, of which a film 500 nm thick on a mirror, with no reflection at its front, absorbs 0.7 by direct transitions. With only the radiative loss of a perfect absorber with that gap, a film's efficiency would be 1.8%."]}, "run_times": {"this_property": ["HSE06 single point with band energies (6 atoms, 4×4×4 k-mesh, bands at 1 k-point): 17 s on 16 vCPUs (AMD EPYC).", "r²SCAN+rVV10 single point with independent-particle optics, 2 runs (6 atoms, 120 k-points): 32 s (1 k-point for the optics, 13 empty bands) and 7.6 min (28 empty bands) on 4 vCPUs (AMD EPYC).", "Together these used 37 vCPU-minutes."]}}